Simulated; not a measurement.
{"material": "amorphous Sn₆₉Ga₃₁ oxide", "family": "amorphous oxide semiconductors", "design": {"base": "Sn", "second": "Ga", "second_percent": 31, "third": null, "third_percent": 0, "fourth": null, "fourth_percent": 0}, "nominal_atomic_percent": {"Ga": 10.9, "O": 64.85, "Sn": 24.25}, "method": "The learned potential PET-MAD-S 1.6 cooled 6 melts of about 99 atoms (starting temperature 3200 to 3700 K) at 71 to 82 K/ps, with its pressure corrected to DFT's, to 45% of their starting temperature, and then to 300 K in a few ps. r²SCAN+rVV10 then relaxed each glass's atoms and volume at 0 K. Springs kept the hot anions from pairing. So fast a quench leaves more disorder than a real glass has, and the composition may really crystallise or unmix. VASP then calculated the cells in r²SCAN+rVV10 at one k-point, without spin. A cell counts as relaxed if no force is over 0.15 eV/Å. A learned potential proposes how the ions follow a strain or a field, and directions in which it slides are pinned. That can leave one cell's modulus a fifth too high. The moduli are Voigt's averages, an upper bound. Neighbours are counted within 1.32 times the cation's usual distance to its three nearest anions, and their means are over the cations. The mean bond length averages each kind of bond's median. The formation energy is from the elements' crystals and molecules, whose runs had their own cutoff and k-meshes, with no correction. The electrons' responses are plain r²SCAN's. ε∞ is from our DFT code, by perturbation theory on a 3×3×3 mesh, with the cells as VASP had relaxed them. The ions' part of κ is VASP's, with Born charges from a finite field at one k-point. The spectrum is VASP's, of independent electrons on a 3×3×3 mesh, with the empty bands raised by HSE06's shift. Tauc's line is fitted where α is 30,000 to 200,000 per cm, and no gap is given where it ends well below the cells' lowest transitions. The index is at 633 nm, from our DFT code's ε∞, with that spectrum's dispersion.", "check_against_measurements": {"summary": "Against measurements on dense films and bulk glasses of oxides and oxynitrides, this method's mean error, and its root-mean-square error in a change, were: density 1% low and 5% (45 cases); Young's modulus 18% low and 21% (29 cases); index 1% high and 3% (34 cases); dielectric constant κ 3% low and 37% (76 cases); Tauc gap 13% low and 23% (31 cases, and 1 with no value). Over amorphous materials of all sorts, they were 1% high and 2% for 50 bond lengths, and 1% high and 13% for 53 coordination numbers. No formation energy or thermal conductivity was compared. Those cases had ε∞ from VASP's finite field at one k-point, so the index and κ with our DFT code's ε∞ haven't been compared with measurements.", "properties": {"density": {"bar": "met", "least_change_taken_as_resolved": "12%"}, "Young's modulus": {"bar": "missed, with an error in a change of 21% (23% among films), against a bar of 11% and 64% for predicting no change", "least_change_taken_as_resolved": "26%"}, "refractive index": {"bar": "missed, with an error in a change of 4.1% among films, against a bar of 3.5% and 19% for predicting no change", "least_change_taken_as_resolved": "7%"}, "dielectric constant κ": {"bar": "missed, with an error in a change of 37% (45% among films), against a bar of 15% and 90% for predicting no change", "least_change_taken_as_resolved": "57%"}, "mean bond length": {"bar": "missed, with an error in a change of 2.7% among films, against a bar of 2% and 22% for predicting no change", "least_change_taken_as_resolved": "4%"}, "mean coordination number": {"bar": "missed, with an error in a change of 13% (15% among films), against a bar of 10% and 69% for predicting no change", "least_change_taken_as_resolved": "17%"}}}, "density_g_per_cm3": {"mean": 6.247, "standard_error": 0.062, "cells": 6}, "youngs_modulus_gpa": {"mean": 131.549, "standard_error": 5.845, "cells": 5}, "refractive_index": {"mean": 2.072, "standard_error": 0.011, "cells": 4}, "static_dielectric_constant": {"mean": 14.585, "standard_error": 0.968, "cells": 4}, "mean_coordination": {"mean": 5.558, "standard_error": 0.032, "cells": 6}, "mean_bond_length_angstrom": {"mean": 2.024, "standard_error": 0.003, "cells": 6}, "formation_energy_ev_per_atom": {"mean": -1.806, "standard_error": 0.005, "cells": 6}, "reuss_lower_bound_on_youngs_modulus_gpa": 117.4, "neighbours": {"Ga": {"O": {"number": 4.766, "median_distance_angstrom": 1.901}}, "O": {"Ga": {"number": 0.794, "median_distance_angstrom": 1.901}, "Sn": {"number": 2.216, "median_distance_angstrom": 2.068}}, "Sn": {"O": {"number": 5.91, "median_distance_angstrom": 2.068}}}, "notes_on_the_results": {"remarks": ["Cell 2 gave no elastic constants. They came out unstable, which this method's noise can cause.", "HSE06's highest filled and lowest empty levels at Γ, which may be a defect's, lie 2.30, 2.41, 2.61, 2.24 eV apart in the cells. It puts the six levels on each side of the gap 1.14 eV further apart, on average, than r²SCAN does.", "No Tauc gap is given, since the fitted line ends below the cells' lowest transitions.", "The cells' own indices are 2.051, 2.067, 2.101, 2.069, and those cells' mean density is 6.168 g/cm³."]}, "run_times": ["r²SCAN response to a field in our DFT code, 4 runs (97 to 102 atoms): 27 to 29 s each on one H100."]}